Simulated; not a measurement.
{"formula": "Fe2IrZn", "space_group": "P4/mmm", "property": "plasma frequency and Fermi velocity", "method": {"name": "r²SCAN", "program": "The DFT code and BoltzTraP2 26.3.1", "known_error": "In our tests on 28 metals, its plasma frequencies missed the measured ones by 13% in the median and were mostly too high, most of all in the magnets Fe and FeSn, at 1.7 and 2.6 times the measured."}, "notes": ["BoltzTraP2 interpolated the bands from 356 irreducible k-points. The sums over the Fermi surface are at 300 K, without spin–orbit coupling. The plasma frequency is Drude's, unscreened. All electrons are taken to have one mean free path λ, which isn't calculated. Correlations that make electrons heavier are left out.", "These are the figures of the magnetic order that is given, and can change much with that order.", "The remaining notes are on the crystal's structure and ground state.", "r²SCAN puts the magnetic metals Cr, Fe and Co too low in energy beside many of their compounds, so one that has been made can seem unstable, most of all where that element is among its competing phases.", "r²SCAN can give a metal moments that are too large, or that the real one lacks, and can choose the wrong order."], "values": {"plasma_frequency_eV": 5.56, "rms_fermi_velocity_1e5_m_per_s": 5.86, "resistivity_times_mean_free_path_1e-16_ohm_m2": 10.9, "lowest_plasma_frequency_eV": 4.78, "highest_plasma_frequency_eV": 5.91, "resistivity_times_mean_free_path_along_best_axis_1e-16_ohm_m2": 9.84, "resistivity_times_mean_free_path_along_worst_axis_1e-16_ohm_m2": 14.0, "spin_polarisation_of_current_percent": 37}, "structure": {"cell": {"a": 3.665, "c": 3.87}, "sites": [["Fe", "2e", 0, 0.5, 0.5], ["Ir", "1a", 0, 0, 0], ["Zn", "1c", 0.5, 0.5, 0]], "relaxed_in": "r²SCAN", "starting_structure": "a calculated one from the Alexandria database"}, "ground_state": {"method": "r²SCAN", "program": "dft", "energy_above_hull_meV_per_atom": 61, "magnetic_order": "ferromagnetic"}, "notes_on_the_results": {"notes": ["The plasma frequency is 5.91 eV in the ab plane and 4.78 along c, with a root mean square of 5.56.", "The resistivity times λ is 9.84 × 10⁻¹⁶ Ω m² in the ab plane and 14.0 along c, with a harmonic mean of 10.9.", "The mean plasma frequency is 4.60 eV for the majority spin and 3.12 eV for the minority spin, which add in squares. In these sums the two spins have 0.16 and 0.29 states per eV and atom, with root-mean-square velocities of 8.06 and 4.11 × 10⁵ m/s. With one relaxation time, the current's spin polarisation is 37%, in favour of the majority spin."]}, "run_times": {"this_property": ["r²SCAN single point with band energies (4 atoms, 3,888 k-points, bands at 135 k-points, spin-polarised): 28 s on 4 vCPUs (Intel Xeon).", "r²SCAN single point with band energies, 2 runs (4 atoms, 3,888 k-points, spin-polarised): 10 s (bands at 320 k-points) and 16 s (bands at 356 k-points) on 16 vCPUs (AMD EPYC).", "BoltzTraP2, band interpolation and Boltzmann transport, 2 runs (4 atoms, 10 bands): 22 s (356 irreducible k-points) and 24 s (135 irreducible k-points) on 4 vCPUs.", "Together these used 12 vCPU-minutes."]}}